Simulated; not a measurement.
{"formula": "TiVW2", "space_group": "F-43m", "property": "optical response and colour of a metal", "method": {"name": "r²SCAN", "program": "dft", "known_error": "In our tests on 21 metals, its reflectance near 633 nm missed the measured one by 4 percentage points in the median, but by 19 to 28 in copper, TiN and AuAl₂, and in an earlier test by 38 in VN."}, "notes": ["The spectrum is that of independent particles, without local fields or spin–orbit coupling. The free electrons' damping isn't calculated, but taken as 0.1 eV. The transitions between bands are smeared by 0.1 eV, and their lifetimes, which would smooth peaks and dips, are left out.", "A reflectance is a flat surface's at normal incidence, and the colour is that of its mirror reflection in daylight. They and ε are means over polarisations. The film is free-standing and has that mean ε, and the sunlight is AM1.5G. The sphere is far smaller than the wavelength, and a value for a range is a mean over photon energy.", "These are the figures of the magnetic order that is given, and can change much with that order. The plasma energy and colour can be far off if the moments are false. Its magnetic order, with its orbitals, has less symmetry than the structure, and so adds to any difference between polarisations. Domains, or warmth, would average that part out.", "The lowest plasmon is taken as the first energy at which ε₁ rises through zero with an ε₂ under 2, or under 5 if that zero is sharp. The strongest peak of energy loss can lie far higher. Over 8 eV ε₁ often grazes zero, so the plasmon can be many eV wide, and another zero could have counted. Its energy hasn't been tested against measurement.", "The remaining notes are on the crystal's structure and ground state.", "r²SCAN can give a metal moments that are too large, or that the real one lacks, and can choose the wrong order."], "caution": "The crystal's structure or ground state is in some doubt; see the notes after the results.", "values": {"unscreened_plasma_energy_of_free_electrons_eV": 4.64, "lowest_plasmon_eV": 10.5, "interband_onset_eV": null, "reflectance_percent": {"450 nm": 51, "550 nm": 53, "633 nm": 53, "650 nm": 53}, "permittivity_at_633_nm": {"ε1": 2.7, "ε2": 22}, "interband_ε2": {"0.5 eV": 96, "0.75 eV": 81, "1 eV": 46, "1.25 eV": 25, "1.5 eV": 21, "2 eV": 21, "3 eV": 19, "5 eV": 20}, "colour_CIELAB": {"L*": 78, "a*": 0, "b*": 2, "C*": 2}, "sunlight_absorbed_by_an_opaque_piece_percent": 38, "daylight_through_a_10_nm_film_percent": 21, "width_of_hyperbolic_range_eV": null, "absorption_of_a_small_sphere_in_water_um2_per_um3": {"400 to 700 nm": 12, "700 to 1350 nm": 5.2}, "mean_interband_ε2_from_800_to_2500_nm": 51}, "structure": {"cell": {"a": 6.279}, "sites": [["Ti", "4a", 0, 0, 0], ["V", "4c", 0.25, 0.25, 0.25], ["W", "4b", 0.5, 0.5, 0.5], ["W", "4d", 0.75, 0.75, 0.75]], "relaxed_in": "r²SCAN", "starting_structure": "a calculated one from the Open Quantum Materials Database"}, "ground_state": {"method": "r²SCAN", "program": "dft", "energy_above_hull_meV_per_atom": 28, "magnetic_order": "antiferromagnetic"}, "notes_on_the_results": {"notes": ["The free electrons' plasma energy is 4.64 eV (4.8 at 55° from a, 4.5 at 36° from b and 4.5 at 43° from c). The mean ε₁ first rises through zero at 1.71 eV, but with an ε₂ of 21 that is too damped to count as a plasmon. The lowest zero that is sharp, or has little loss, is the plasmon at 10.50 eV.", "The mean ε₂ of the transitions between bands is already over 1 at 0.3 eV, the lowest energy that is looked at, so no onset is given. A clear window, in which it stays under 1 just above the plasmon, is looked for only where the plasmon lies under 5 eV.", "The absorption of a small sphere of it in water has no strong, clear peak between 0.5 and 5 eV, but rises to 25 μm² per μm³ by 5 eV. The sphere's plasmon needs ε₁ near −3.5 and a small ε₂.", "From 1.69 eV to 1.74 eV, ε₁ is negative for one polarisation and positive for another. But to count as hyperbolic it has to be larger in size than ε₂ in both, and no such range is 0.05 eV wide. Within that stretch it comes nearest at 1.72 eV, where ε is −0.55 + 20i at 55° from c and 0.64 + 21i at 45° from b.", "The order of its spins splits polarisations that the structure makes alike, so its contrast between polarisations and any hyperbolic range may owe something to that order, and aren't given as values.", "The remaining notes are on the crystal's structure and ground state.", "In its magnetic order, a distortion strains the crystal by up to 0.4%, which is averaged out in the structure that is given."]}, "run_times": {"this_property": ["r²SCAN single point with independent-particle optics (8 atoms, 864 k-points, 133 bands, k·p interpolation between the k-points, spin-polarised): 65 s on 16 vCPUs (AMD EPYC)."]}}